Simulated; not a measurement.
{"formula": "NdPS4", "space_group": "I4_1/acd", "property": "effective masses", "method": {"name": "r²SCAN without spin–orbit coupling or phonons, as the bare bands' conductivity masses, averaged over each edge's carriers at 300 K", "program": "Our DFT code and BoltzTraP2 26.3.1", "known_error": "We have no test with 4f electrons in the core, and in our tests against HSE06 with spin–orbit coupling, r²SCAN's mean masses were 8% off for the electrons of 12 semiconductors and 13% off for the holes of nine, which were mostly too light."}, "notes": ["A carrier's mass is the harmonic mean over directions.", "The distance to the next band is the least at one k-point, among the states within 0.1 eV of the edge.", "Real 4f levels, which are left out, can lie within the gap, and then take the place of a band edge.", "Spin–orbit coupling splits a degenerate valence top, and can make the holes' density-of-states mass lighter.", "Coordinates of k are in the reciprocal axes of the conventional cell.", "The remaining notes are on the crystal's structure and ground state.", "Nd is calculated as trivalent, with its 4f electrons held in the core, so their moment and levels are left out. Its PAW file is pslibrary's, regenerated with an added f projector that was set by agreement with VASP.", "The gap in r²SCAN is usually too narrow, but the 4f levels that are left out, above all Pr's and Tb's, can really lie inside a wide gap, and make the real one narrower still."], "caution": "The crystal's structure or ground state is in some doubt; see the notes after the results.", "structure": {"origin_choice": 2, "cell": {"a": 10.957, "c": 19.442}, "sites": [["Nd", "8a", 0, 0.25, 0.375], ["Nd", "8b", 0, 0.25, 0.125], ["P", "16e", 0.0375, 0, 0.25], ["S", "32g", 0.0669, 0.002, 0.8368], ["S", "32g", 0.0925, 0.1131, 0.0019]], "relaxed_in": "r²SCAN", "starting_structure": "a measured one from the Crystallography Open Database"}, "values": {"electron_mass_mₑ": 2.1, "electron_masses_by_direction_mₑ": {"in the ab plane": 2.5, "along c": 1.7}, "electron_density_of_states_mass_mₑ": 4.4, "effective_density_of_conduction_states_at_300_K_per_cm3": 2.3e+20, "conduction_bottom_at": "near k = (0.27, 0.07, 1)", "distance_to_the_next_conduction_band_eV": 0.0, "hole_mass_mₑ": 2.2, "hole_masses_by_direction_mₑ": {"in the ab plane": 2.7, "along c": 1.5}, "hole_density_of_states_mass_mₑ": 3.3, "effective_density_of_valence_states_at_300_K_per_cm3": 1.5e+20, "valence_top_at": "zone-boundary point k = (0, 0, 1)", "distance_to_the_next_valence_band_eV": 0.0}, "ground_state": {"method": "r²SCAN", "program": "our DFT code", "energy_above_hull_meV_per_atom": 0, "magnetic_order_without_4f_moments": "none"}, "notes_on_the_results": {"notes": ["Two bands meet at the valence top, to within 5 meV.", "The remaining notes are on the crystal's structure and ground state.", "Learned potentials relaxed some other structures of this formula and put them higher, and DFT didn't calculate them, so one may still be lower."]}, "run_times": {"this_property": ["Our DFT code, r²SCAN single point with band energies, 7 runs (48 atoms, 16 k-points): from 11 s (bands at 1 k-point) to 2.4 min (bands at 320 k-points) on 16 vCPUs (AMD EPYC), summing to 7.9 min.", "BoltzTraP2, band interpolation and Boltzmann transport (48 atoms, 16 bands, 334 irreducible k-points): 7 s on 4 vCPUs (AMD EPYC).", "Together these used 2.1 vCPU-hours."]}}